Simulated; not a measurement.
{"formula": "SrLa3Mn4O12", "space_group": "Im-3m", "property": "electric field gradients and quadrupole couplings", "method": {"name": "r²SCAN+U (U = 1.7 eV on Mn)", "program": "dft", "known_error": "In our tests on 74 crystals, none a known magnet or with a U, 83 quadrupole couplings lay typically 10% from the measured ones, but small ones can be far off, and in four salts with nearly degenerate d orbitals Fe's Mössbauer splittings were mostly 1.6 to 3 times too large."}, "notes": ["The gradients are for atoms at rest. Vzz is the tensor's principal value of largest size. A coupling is the size of eQVzz/h, for the isotope's tabulated quadrupole moment Q (Stone, IAEA, INDC(NDS)-0833, 2021).", "The gradients are those of the magnetic state, whose order, uneven filling of the orbitals or slight distortion can give a site a gradient or an asymmetry that the structure's symmetry forbids. Where it makes a site's atoms differ, the largest is given. An NQR line leaves out the hyperfine field of that order, which would split it.", "The remaining notes are on the crystal's structure and ground state.", "r²SCAN+U can choose the wrong magnetic order, or give one to a crystal that really has none."], "caution": "Some of these results are doubtful; see the notes after them.", "values": {"sites": {"Sr": {"Vzz_1e21_V_per_m2": 0.0}, "La": {"Vzz_1e21_V_per_m2": 3.13, "asymmetry": 0.0, "isotope": "139La", "quadrupole_coupling_size_MHz": 15.6, "highest_NQR_line_MHz": 3.34}, "Mn": {"Vzz_1e21_V_per_m2": 0.39, "asymmetry": 0.0, "Vzz_axis": "along ⟨111⟩", "isotope": "55Mn", "quadrupole_coupling_size_MHz": 3.1, "highest_NQR_line_MHz": 0.929}, "O": {"Vzz_1e21_V_per_m2": 7.03, "asymmetry": 0.15, "isotope": "17O", "quadrupole_coupling_size_MHz": 4.35, "highest_NQR_line_MHz": 1.3}}}, "structure": {"cell": {"a": 7.768}, "sites": [["Sr", "2a", 0, 0, 0], ["La", "6b", 0, 0.5, 0.5], ["Mn", "8c", 0.25, 0.25, 0.25], ["O", "24h", 0, 0.2537, 0.2537]], "relaxed_in": "r²SCAN+U (U = 1.7 eV on Mn)", "starting_structure": "a calculated one from the Alexandria database"}, "ground_state": {"method": "r²SCAN+U", "program": "dft", "energy_above_hull_meV_per_atom": 16, "magnetic_order": "ferromagnetic"}, "notes_on_the_results": {"notes": ["Among the atoms of Mn, Vzz lies along 4 different directions.", "By Löwdin's projections, Mn's d orbitals hold 5.05 electrons, and dxy + dx²−y² − (dxz + dyz)/2 − dz² is −0.01, with z along the axis of Vzz. These counts move charge from anions to cations, so they compare only between sites with like neighbours, and to about 0.03 electron. A positive imbalance makes Vzz more positive, but uneven p orbitals, which aren't counted, often outweigh it.", "At La and O, a coarser mesh of k-points may change the gradient by up to a quarter, or by 0.04 × 10²¹ V/m² where it is small.", "The remaining notes are on the crystal's structure and ground state.", "The crystal lies 16 meV per atom above another structure of this formula, one from the Materials Project in space group R-3c.", "The Mn ions lie on a symmetry axis and, by a rough count from the net moment, may have their d level partly filled, and no run started from a Jahn–Teller distortion that alternates from ion to ion. So r²SCAN+U could have missed a gap that needs such a distortion, or an order of the orbitals or charges.", "The electrons with a U may settle in several states, and this is the lowest that a search found in this cell.", "The crystal comes out as a metal with its U, which suits insulators: a U favours moments, and an order of charges or orbitals that would open a gap can be missed."]}, "run_times": {"this_property": ["r²SCAN+U single point with electric field gradients, 2 runs (20 atoms, spin-polarised): 34 s (8×8×8 k-mesh) and 39 s (10×10×10 k-mesh) on 16 vCPUs (Intel Xeon).", "r²SCAN+U single point (20 atoms, 8×8×8 k-mesh, spin-polarised): 40 s on 16 vCPUs (Intel Xeon).", "Together these used 30 vCPU-minutes."]}}